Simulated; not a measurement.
{"formula": "Na2CuZnF6", "space_group": "P2_1/c", "property": "relaxed structure and formation energy", "method": {"name": "r²SCAN", "program": "dft", "known_error": "On oxides and halides in our tests, it missed measured formation enthalpies by 0.07 eV per atom and volumes by 1% on average. Its competing phases and elements may have used any of our builds. Put on one zero, their energies agreed within 0.13 meV per atom in nine of ten, but about one magnetic run in fifty ended in another state."}, "notes": ["A learned potential took the relaxation's first steps, and DFT finished it. No distortion of lower symmetry was looked for, except any that an order of spins or orbitals brings, so the crystal may be unstable against one.", "The hull is built from a list of measured and predicted phases of these elements, in the same method. Most of those were relaxed by a learned potential and then loosely by DFT, which in a few left the potential's cell as it was.", "In our tests the cohesive energies of 22 transition metals missed by 0.4 eV per atom on average, and a compound carries its elements' errors in proportion.", "A label such as F1 counts that element's sites, in the structure's order.", "The formation energy is relative to bcc Na, fcc Cu, hcp Zn and F₂ molecules.", "Our list of phases has no other structure of this formula, so none was compared.", "r²SCAN can choose the wrong magnetic order, or give one to a crystal that really has none."], "caution": "Some of these results are doubtful; see the notes after them.", "values": {"formation_energy_eV_per_atom": -2.53, "energy_above_hull_meV_per_atom": 14, "cohesive_energy_eV_per_atom": 3.81, "band_gap_eV": 0.91, "gap_is_direct": true, "least_direct_gap_eV": 0.91, "density_g_per_cm3": 4.14, "volume_Å3_per_atom": 11.57, "magnetic_order": "ferromagnetic", "kind_of_order_is_decided_in_this_method": false, "net_moment_μB_per_formula_unit": 1.0, "dimensions_of_bonding": 3, "is_polar": false, "nearest_neighbours_Å": {"Cu–F": 1.91, "Zn–F": 1.93, "Na–F": 2.27}, "neighbours": {"Na": "8 F at 2.27 to 2.78 Å [1 more F at 3.22 Å]", "Cu": "6 F (2 at 1.91, 2 at 1.98 and 2 at 2.19 Å) [CuF₆ octahedron, uneven bonds]", "Zn": "6 F (2 at 1.93, 2 at 2.07 and 2 at 2.09 Å) [ZnF₆ octahedron, angles 86 to 94°]", "F1": "1 Cu at 1.91 Å, 1 Zn at 2.07 Å and 2 Na at 2.28 and 2.36 Å", "F2": "1 Zn at 1.93 Å, 1 Cu at 2.19 Å and 3 Na (1 at 2.27, 1 at 2.49 and 1 at 2.78 Å)", "F3": "1 Cu at 1.98 Å, 1 Zn at 2.09 Å and 3 Na (1 at 2.32, 1 at 2.55 and 1 at 2.59 Å)"}, "shortest_distances_of_other_pairs_Å": {"Na–Zn": 3.08, "Na–Cu": 3.13, "Na–Na": 3.78, "Cu–Zn": 3.78}, "lowest_mixture_of_other_formulas": [{"formula": "NaCuF3", "space_group": "P-1", "share_of_atoms": 0.5, "formation_energy_eV_per_atom": -2.317, "structure_is_from": "the Materials Project"}, {"formula": "NaZnF3", "space_group": "Pnma", "share_of_atoms": 0.5, "formation_energy_eV_per_atom": -2.77, "structure_is_from": "the Materials Project"}], "energy_above_that_mixture_meV_per_atom": 14}, "structure": {"cell": {"a": 5.367, "b": 5.701, "c": 9.198, "beta": 124.67}, "sites": [["Na", "4e", 0.2741, 0.0693, 0.7552], ["Cu", "2a", 0, 0, 0], ["Zn", "2d", 0.5, 0, 0.5], ["F", "4e", 0.1311, 0.036, 0.24], ["F", "4e", 0.2684, 0.6807, 0.0619], ["F", "4e", 0.3483, 0.1905, 0.0484]], "relaxed_in": "r²SCAN", "before_relaxation": {"source": "a calculated one from the Alexandria database", "space_group": "P2_1/c", "cell": {"a": 5.468, "b": 5.825, "c": 9.381, "beta": 124.63}, "sites": [["Na", "4e", 0.2725, 0.0683, 0.7548], ["Cu", "2a", 0, 0, 0], ["Zn", "2d", 0.5, 0, 0.5], ["F", "4e", 0.1312, 0.0359, 0.2404], ["F", "4e", 0.272, 0.677, 0.0621], ["F", "4e", 0.3426, 0.1863, 0.0475]]}}, "notes_on_the_results": {"notes": ["The lowest orders that were compared lie within 1 meV per magnetic atom of each other, so in this method the crystal would order only below about 10 K, if at all, unless other pairs of spins couple more strongly.", "Through its 8 F, Na shares faces with 1 Cu and 1 Zn, edges with 4 Na, 2 Cu and 2 Zn, and corners with 6 Na, 1 Cu and 1 Zn. Through its 6 F, Cu shares faces with 2 Na, edges with 4 Na, and corners with 2 Na and 6 Zn. Through its 6 F, Zn shares faces with 2 Na, edges with 4 Na, and corners with 2 Na and 6 Cu.", "The magnetic order is undecided, since the lowest states are too close to rank with confidence.", "The gap depends on the order: in r²SCAN and on the same k-points, another state, with opposed spins and no net moment, has a gap that is 0.07 eV wider.", "The band gap is direct, at Γ. Both edges of the gap belong to the minority spin.", "Without a U, the gap in r²SCAN of a compound with moments on an open d shell can be several times too narrow."]}, "run_times": {"relaxation_and_ground_state": ["The learned potential PET-MAD, first guess at the structure, which DFT may not use (20 atoms): 15 s on 4 vCPUs (Intel Xeon).", "r²SCAN single point, 2 runs (20 atoms): 14 s (60 k-points, light settings) and 29 s (36 k-points, spin-polarised) on 4 vCPUs (Intel Xeon).", "r²SCAN single point, 14 runs (spin-polarised): from 8 s (20 atoms, 60 k-points, light settings) to 1.7 min (40 atoms, 100 k-points) on 16 vCPUs (Intel Xeon), summing to 5.5 min.", "r²SCAN relaxation (20 atoms, 90 k-points, spin-polarised, 8 steps): 36 s on 16 vCPUs (Intel Xeon).", "r²SCAN single point with band energies, 2 runs (20 atoms, 200 k-points, spin-polarised): 31 s (bands at 164 k-points) and 34 s (bands at 5 k-points) on 16 vCPUs (Intel Xeon).", "Together these used 2.0 vCPU-hours."]}}